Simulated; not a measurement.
{"formula": "Mo6GaAl", "space_group": "Pm-3", "property": "orbital make-up of the electronic states", "method": {"name": "r²SCAN, with Löwdin's projections of the states", "program": "our DFT code", "known_error": "In our tests on 61 crystals, our DFT code and VASP agreed within 0.05 eV on a centre and 1 point on a share nine times in ten, but another choice of orbitals often changes a share by 10 to 60% of itself, and typically moves a centre by 0.1 eV, or by 0.3 for an early metal's d and 0.7 for a metal's p."}, "notes": ["Our DFT code projects the states on free atoms' orbitals, made orthogonal by Löwdin's method, and our own script averages over energy, so counts and shares are approximate.", "A shell's centre is the mean energy of the middle 80% of its filled states, over all its element's atoms, and its marks are the means around their 10% and 90% points. Its count includes its share of the bonds, so a formally empty shell has one too.", "Energies are from the Fermi level, and states are counted down to −17 eV. A shell may have gaps between its marks, so its centre is a mean and needn't be a level. Weight in a distant band can pull a mark far out, and the centre too.", "Densities of states are of both spins, and are converged to about 5%, except beside narrow peaks and in dips. Those at the Fermi level are averaged over about 0.1 eV, so beside a steep edge they take in its tail.", "The rest of the states lies in shells that aren't named, such as most elements' outer s, or in no orbital, as between the atoms. Most metals' empty p shells aren't projected on, so their neighbours' counts and shares take in part of that weight."], "values": {"filled_shells": {"Mo 4d": {"electrons_per_atom": 5.3, "centre_eV": -2.72, "lower_mark_eV": -4.9, "upper_mark_eV": -0.9}, "Ga 4s": {"electrons_per_atom": 1.0, "centre_eV": -7.75, "lower_mark_eV": -8.7, "upper_mark_eV": -4.0}, "Ga 4p": {"electrons_per_atom": 2.3, "centre_eV": -3.45, "lower_mark_eV": -5.3, "upper_mark_eV": -1.2}, "Al 3p": {"electrons_per_atom": 2.2, "centre_eV": -3.3, "lower_mark_eV": -5.2, "upper_mark_eV": -1.1}}, "states_at_the_fermi_level_per_eV_per_atom": 0.45, "mean_states_per_eV_per_atom_in_ranges_from_the_fermi_level": {"−1.5 to 0 eV": 0.78, "−0.3 to 0 eV": 0.36, "0 to 0.3 eV": 0.53, "0 to 1.5 eV": 0.58}, "shares_at_the_fermi_level_percent": {"Mo 4d": 86, "Al 3p": 5, "Ga 4p": 4, "the rest": 5}, "states_at_the_fermi_level_per_eV_per_atom_of_its_element": {"Mo 4d": 0.52, "Ga 4s": 0.014, "Ga 4p": 0.16, "Al 3p": 0.17}}, "structure": {"cell": {"a": 4.942}, "sites": [["Mo", "6f", 0.2502, 0, 0.5], ["Ga", "1a", 0, 0, 0], ["Al", "1b", 0.5, 0.5, 0.5]], "relaxed_in": "r²SCAN", "starting_structure": "a calculated one from the Open Quantum Materials Database"}, "ground_state": {"method": "r²SCAN", "program": "our DFT code", "energy_above_hull_meV_per_atom": 0, "magnetic_order": "none"}, "notes_on_the_results": {"notes": ["Within 1.5 eV of the Fermi level the density of states, per eV and atom and averaged over about 0.1 eV, is highest (1.53) at −1.10 eV. It stays above half of that from −1.83 to −0.78 eV, which reaches beyond those 1.5 eV. Within 1.5 eV of the Fermi level it is lowest (0.27) at −0.50 eV."]}, "run_times": {"this_property": ["Our DFT code, r²SCAN single point with density of states (8 atoms, 7×7×7 k-mesh, 13×13×13 k-mesh for the density of states): 20 s on 4 vCPUs (AMD EPYC)."]}}